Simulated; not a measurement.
{"material": "amorphous Ge₃₈Te₆₂", "family": "infrared chalcogenide glasses", "design": {"base": "Te", "second": "Ge", "second_percent": 38, "third": null, "third_percent": 0, "fourth": null, "fourth_percent": 0}, "nominal_atomic_percent": {"Ge": 38.0, "Te": 62.0}, "method": "One cell of this glass, which learned potentials quenched from the melt and DFT then relaxed. One cell's values scatter about the glass's. The melts were cooled under a load, which was chosen to bring six trial glasses near their measured densities. So fast a quench leaves more disorder than a real glass has, and the composition may really crystallise or unmix. The cells were relaxed in r²SCAN+rVV10 at one k-point, without spin, first by VASP and then more tightly by our DFT code, which moved this cell's atoms by up to 0.84 Å. The density, the neighbours, the spectrum and HSE06's levels are our DFT code's, of the cells as it left them. The moduli, the formation energy and any dielectric constant are VASP's, of the cells as VASP had left them. A cell counts as relaxed if no force is over 0.15 eV/Å. A learned potential proposes how the ions follow a strain or a field, and directions in which it slides are pinned. That can leave one cell's modulus a fifth too high. The moduli are Voigt's averages, an upper bound. Neighbours are counted within 0.4 Å of the sum of their covalent radii but not across four-membered rings, and their means are over the atoms. The mean bond length averages each kind of bond's median. The formation energy is from the elements' crystals and molecules, whose runs had their own cutoff and k-meshes, with no correction. The electrons' responses are plain r²SCAN's. The spectrum is our DFT code's, of independent electrons on a 2×2×2 mesh, with the empty bands raised by HSE06's shift. Tauc's line is fitted where α is 100,000 to 400,000 per cm. The index is at 1550 nm, from that spectrum alone. The index leaves out the defects' absorption, below the Tauc gap or under 0.25 eV in r²SCAN. A nearly gapless cell's index can be a fifth from the others'. In plain r²SCAN this cell's gap is 0.56 eV at Γ, but 0.35 eV on the spectrum's mesh, so a gap at Γ overstates its band gap.", "check_against_measurements": {"summary": "Against measurements on chalcogenide films and glasses, this method's mean error, and its root-mean-square error in a change, were: density 3% low and 4% (32 cases, and 1 with no value); Young's modulus 14% low and 20% (32 cases); index 7% high and 11% (18 cases); dielectric constant κ 4% high and 24% (8 cases, and 2 with no value); Tauc gap 22% low and 29% (27 cases). Over amorphous materials of all sorts, they were 1% high and 2% for 50 bond lengths, and 1% high and 13% for 53 coordination numbers. Between like materials the Tauc gap did no better than predicting no change. There were too few cases to judge dielectric constant κ. No formation energy or thermal conductivity was compared. The check didn't have our DFT code's relaxation, spectra and levels, so the errors with those are untested.", "properties": {"density": {"bar": "met", "least_change_taken_as_resolved": "10%"}, "Young's modulus": {"bar": "missed, with an error in a change of 20%, against a bar of 13% and 44% for predicting no change", "least_change_taken_as_resolved": "22%"}, "refractive index": {"bar": "missed, with an error in a change of 11%, against a bar of 3.5% and 22% for predicting no change", "least_change_taken_as_resolved": "13%"}, "mean bond length": {"bar": "missed, with an error in a change of 2.7% among films, against a bar of 2% and 22% for predicting no change", "least_change_taken_as_resolved": "4%"}, "mean coordination number": {"bar": "missed, with an error in a change of 13% (15% among films), against a bar of 10% and 69% for predicting no change", "least_change_taken_as_resolved": "17%"}}, "failed": {"Tauc gap, between like materials": "an error in a change of 29%, against a bar of 9% and 24% for predicting no change"}}, "atoms_in_the_cell": {"Ge": 38, "Te": 62}, "density_g_per_cm3": 5.457, "youngs_modulus_gpa": null, "mean_coordination": 2.82, "mean_bond_length_angstrom": 2.716, "formation_energy_ev_per_atom": 0.056, "refractive_index": 4.596, "tauc_gap_ev": 0.519, "bulk_modulus_gpa": null, "shear_modulus_gpa": null, "hse06_gap_between_levels_at_gamma_ev": 0.785, "failures": ["It gave no response to a field. As VASP had left it, its gap in r²SCAN is under 0.25 eV, which is too narrow for a finite field."], "structure_from_the_learned_potential": {"cubic_cell_side_angstrom": 14.793, "positions_angstrom": {"Ge": [[0.399, 6.852, 7.204], [5.181, 2.511, 7.824], [10.535, 4.571, 9.878], [8.887, 8.093, 10.206], [10.779, 11.671, 8.084], [3.333, 13.468, 11.407], [10.758, 3.756, 6.161], [12.496, 6.932, 12.898], [14.322, 13.973, 13.671], [14.26, 10.238, 6.589], [6.005, 5.262, 3.235], [13.207, 14.307, 7.221], [5.149, 4.298, 0.361], [13.011, 4.345, 3.197], [12.072, 7.818, 8.676], [5.498, 1.128, 1.808], [9.679, 2.355, 2.74], [12.097, 14.09, 10.944], [0.256, 8.038, 1.26], [2.816, 5.012, 5.295], [4.387, 11.461, 8.064], [5.279, 13.893, 5.286], [2.128, 2.118, 13.803], [2.337, 6.502, 13.692], [7.576, 6.396, 11.498], [9.676, 5.963, 3.446], [7.782, 9.322, 3.171], [1.701, 12.785, 5.354], [13.466, 4.464, 14.126], [4.208, 4.571, 10.737], [5.699, 10.488, 12.667], [10.088, 2.404, 8.498], [4.32, 9.263, 10.925], [14.502, 11.489, 1.764], [8.796, 12.979, 1.529], [12.645, 0.483, 0.151], [11.642, 11.292, 0.244], [3.381, 12.844, 13.902]], "Te": [[8.806, 0.308, 6.714], [6.48, 11.612, 5.714], [4.253, 14.679, 7.583], [10.694, 1.107, 13.414], [1.34, 5.706, 1.734], [5.549, 14.226, 14.573], [2.95, 6.515, 7.409], [2.615, 10.529, 6.25], [0.609, 3.703, 4.964], [7.792, 7.077, 1.786], [3.355, 13.703, 3.562], [10.862, 13.464, 5.96], [8.606, 1.356, 10.593], [9.61, 5.008, 12.324], [1.232, 14.704, 7.078], [11.234, 9.006, 11.005], [13.257, 12.324, 9.034], [11.774, 6.084, 5.167], [14.157, 12.445, 4.276], [12.563, 1.451, 8.935], [3.896, 10.333, 14.564], [0.105, 8.094, 4.93], [14.731, 8.66, 8.986], [6.01, 12.772, 11.522], [12.705, 8.238, 2.389], [4.616, 3.18, 5.223], [1.761, 9.869, 2.307], [9.438, 6.403, 8.247], [9.322, 12.113, 13.755], [5.523, 8.918, 8.574], [12.089, 2.108, 4.525], [7.912, 10.29, 9.216], [2.878, 3.007, 9.127], [11.477, 9.625, 6.527], [6.474, 5.038, 9.526], [14.143, 2.428, 1.064], [5.619, 10.77, 3.15], [13.188, 11.845, 12.771], [11.508, 13.811, 1.973], [3.378, 2.668, 1.801], [14.078, 4.461, 7.471], [5.974, 6.784, 5.518], [12.389, 2.971, 12.164], [13.037, 5.431, 10.101], [2.473, 11.109, 10.353], [3.517, 6.725, 3.346], [2.895, 6.969, 10.939], [9.541, 13.617, 10.069], [4.634, 2.901, 12.748], [10.727, 4.516, 1.435], [0.659, 0.447, 11.765], [8.261, 8.333, 5.537], [0.198, 8.263, 13.433], [8.451, 3.915, 4.655], [1.346, 13.583, 0.76], [11.206, 8.397, 0.003], [7.927, 9.545, 13.628], [6.968, 0.614, 4.038], [0.993, 4.363, 12.677], [6.061, 7.029, 13.438], [9.865, 10.819, 2.862], [7.349, 2.66, 0.712]]}}, "structure_relaxed_by_dft": {"cubic_cell_side_angstrom": 14.808, "positions_angstrom": {"Ge": [[0.515, 6.812, 7.211], [5.39, 2.501, 7.765], [10.695, 4.529, 10.141], [8.888, 8.176, 10.03], [10.494, 11.646, 7.962], [2.769, 12.989, 11.846], [11.63, 4.244, 6.534], [12.18, 7.03, 12.542], [14.26, 13.934, 13.505], [14.522, 10.152, 6.634], [6.227, 4.687, 3.885], [13.104, 14.214, 7.306], [5.66, 4.644, 1.281], [12.997, 4.219, 2.924], [12.085, 7.667, 8.491], [5.385, 1.1, 1.726], [9.793, 1.89, 3.662], [11.765, 14.008, 10.807], [0.178, 8.058, 0.996], [2.833, 5.138, 5.147], [3.88, 11.51, 8.557], [5.234, 13.776, 5.313], [3.065, 2.08, 13.801], [2.398, 6.295, 13.724], [7.66, 6.613, 11.494], [9.743, 5.534, 3.368], [8.218, 9.375, 3.272], [1.521, 12.824, 5.337], [13.739, 4.334, 14.139], [4.384, 4.578, 10.765], [5.502, 10.764, 12.672], [9.871, 2.524, 8.541], [4.322, 9.026, 11.173], [14.363, 11.513, 1.661], [8.873, 13.154, 1.525], [12.521, 0.47, 0.07], [11.712, 11.5, 14.762], [3.153, 12.779, 14.279]], "Te": [[9.138, 0.592, 6.355], [6.456, 11.505, 5.724], [4.489, 14.72, 7.622], [10.611, 1.238, 13.328], [1.109, 5.747, 1.688], [5.299, 14.312, 14.467], [3.09, 6.525, 7.309], [2.468, 10.569, 6.354], [0.62, 3.833, 4.872], [8.256, 7.1, 1.895], [3.266, 13.645, 3.611], [10.926, 13.4, 5.836], [8.425, 1.427, 10.537], [9.69, 5.335, 12.546], [0.94, 14.695, 7.073], [11.261, 9.048, 10.76], [12.974, 12.166, 9.007], [11.806, 6.329, 4.738], [14.038, 12.404, 4.202], [12.331, 1.302, 8.983], [3.716, 10.288, 14.671], [14.797, 7.977, 4.982], [14.767, 8.603, 8.987], [5.371, 13.01, 11.214], [12.582, 8.389, 1.945], [4.47, 3.092, 5.195], [1.613, 9.88, 2.23], [9.544, 6.29, 8.299], [9.368, 12.528, 13.661], [5.262, 9.059, 8.649], [12.317, 2.262, 4.782], [7.687, 10.365, 9.252], [3.143, 2.898, 9.2], [11.175, 9.588, 6.361], [6.594, 5.213, 9.531], [14.14, 2.289, 1.098], [5.935, 10.679, 3.115], [13.611, 11.557, 12.782], [11.346, 14.26, 2.185], [3.44, 2.903, 1.663], [14.286, 4.364, 7.519], [5.85, 6.943, 5.206], [12.597, 2.762, 12.14], [13.205, 5.517, 10.186], [2.11, 10.75, 10.603], [3.576, 6.71, 3.162], [2.81, 6.798, 10.925], [9.219, 13.666, 9.844], [5.255, 3.479, 12.935], [10.594, 3.904, 1.529], [0.937, 0.075, 11.528], [8.477, 8.479, 5.728], [0.32, 8.023, 13.219], [8.484, 4.014, 5.131], [1.136, 13.721, 0.822], [11.086, 8.856, 14.478], [7.849, 9.981, 13.596], [6.756, 0.528, 3.899], [1.282, 4.011, 12.787], [6.096, 7.401, 13.351], [10.106, 11.1, 2.853], [7.393, 2.497, 0.824]]}}, "structure_as_vasp_had_left_it": {"cubic_cell_side_angstrom": 14.815, "positions_angstrom": {"Ge": [[0.436, 6.871, 7.205], [5.33, 2.562, 7.676], [10.704, 4.557, 10.085], [8.914, 8.183, 10.085], [10.768, 11.678, 8.218], [2.893, 13.342, 11.504], [11.598, 4.257, 6.552], [12.212, 6.992, 12.583], [14.134, 13.875, 13.741], [14.367, 10.216, 6.583], [6.323, 4.837, 3.637], [13.252, 14.307, 7.228], [5.412, 4.526, 0.577], [12.994, 4.213, 2.96], [12.106, 7.763, 8.515], [5.374, 1.107, 1.612], [9.778, 1.856, 3.793], [12.077, 14.044, 10.862], [0.183, 8.101, 1.042], [2.846, 5.176, 5.159], [4.008, 11.519, 8.361], [5.253, 13.82, 5.22], [2.908, 1.969, 13.687], [2.378, 6.376, 13.753], [7.681, 6.576, 11.509], [9.747, 5.495, 3.405], [8.094, 9.287, 3.267], [1.614, 12.801, 5.329], [13.733, 4.296, 14.177], [4.38, 4.67, 10.725], [5.586, 10.627, 12.679], [9.927, 2.492, 8.542], [4.281, 9.151, 11.041], [14.394, 11.525, 1.707], [8.754, 13.06, 1.755], [12.478, 0.414, 0.271], [11.528, 11.399, 0.115], [3.172, 12.802, 13.97]], "Te": [[9.153, 0.534, 6.404], [6.488, 11.56, 5.66], [4.469, 14.75, 7.547], [10.675, 1.077, 13.343], [1.13, 5.772, 1.724], [5.361, 14.296, 14.377], [3.013, 6.541, 7.354], [2.514, 10.528, 6.293], [0.629, 3.875, 4.905], [8.162, 6.999, 1.928], [3.281, 13.666, 3.537], [10.955, 13.324, 5.973], [8.616, 1.357, 10.632], [9.714, 5.269, 12.521], [1.168, 14.758, 7.032], [11.287, 9.052, 10.837], [13.311, 12.338, 9.05], [11.816, 6.344, 4.757], [14.09, 12.49, 4.231], [12.41, 1.379, 8.909], [3.766, 10.322, 14.599], [0.008, 8.035, 4.945], [14.754, 8.67, 8.987], [5.612, 12.871, 11.299], [12.623, 8.471, 2.035], [4.516, 3.185, 5.078], [1.646, 9.908, 2.244], [9.553, 6.325, 8.299], [9.203, 12.46, 13.882], [5.337, 9.049, 8.569], [12.329, 2.263, 4.828], [7.721, 10.376, 9.3], [3.137, 2.918, 9.225], [11.379, 9.657, 6.541], [6.645, 5.185, 9.519], [14.153, 2.264, 1.144], [5.86, 10.676, 3.074], [13.206, 11.688, 12.74], [11.291, 14.164, 2.338], [3.313, 2.789, 1.528], [14.279, 4.393, 7.549], [5.879, 6.886, 5.37], [12.556, 2.754, 12.168], [13.253, 5.465, 10.255], [2.245, 10.9, 10.506], [3.524, 6.73, 3.129], [2.815, 6.89, 10.942], [9.397, 13.569, 10.013], [5.203, 3.297, 12.831], [10.625, 3.892, 1.552], [0.18, 0.384, 11.723], [8.243, 8.362, 5.708], [0.284, 8.094, 13.257], [8.475, 4.014, 5.173], [1.233, 13.65, 0.754], [11.02, 8.714, 14.581], [7.871, 9.824, 13.733], [6.719, 0.634, 3.836], [1.279, 4.066, 12.802], [6.138, 7.237, 13.424], [10.045, 10.963, 2.965], [7.375, 2.583, 0.76]]}}, "notes_on_the_results": {"why_null": "Values of youngs_modulus_gpa, bulk_modulus_gpa and shear_modulus_gpa that aren't known to be sound are left out."}, "run_times": ["melt and quench on a learned NEP in LAMMPS, and an anneal on PET-MAD-S 1.6, 6 runs (100 atoms): 1,000 to 1,334 s each on 4 vCPUs (AMD EPYC).", "r²SCAN+rVV10 relaxation in our DFT code, 4 runs (100 atoms): 80 to 233 s each on 8 vCPUs (AMD EPYC).", "r²SCAN optical spectrum and HSE06 levels in our DFT code, 4 runs (100 atoms): 122 to 462 s each on 16 vCPUs (AMD EPYC, Intel Xeon)."]}